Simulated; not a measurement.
{"formula": "YNp2O6", "space_group": "P-1", "property": "orbital make-up of the electronic states", "method": {"name": "r²SCAN+U (U = 1 eV on Np), with Löwdin's projections of the states", "program": "dft", "known_error": "We haven't tested it with a U on an f shell, and without a U another choice of orbitals often changes a share by 10 to 60% of itself, and typically moves a centre by 0.1 eV, or by 0.3 for an early metal's d and 0.7 for a metal's p."}, "notes": ["The DFT code projects the states on free atoms' orbitals, made orthogonal by Löwdin's method, and our own script averages over energy, so counts and shares are approximate.", "A shell's centre is the mean energy of the middle 80% of its filled states, over all its element's atoms, and its marks are the means around their 10% and 90% points. Its count includes its share of the bonds, so a formally empty shell has one too.", "What a shell has below the lowest energy that is counted, as in the 2s bands of N, O and F, is left out, so its count can be short.", "Energies are from the valence-band top, and states are counted down to −12 eV. A shell may have gaps between its marks, so its centre is a mean and needn't be a level. Weight in a distant band can pull a mark far out, and the centre too.", "The U lowers the filled states of the shell that it acts on and raises the empty ones, so these figures depend on its size.", "In reality the 5f states of Np are much changed by spin–orbit coupling and by correlation, which are left out, so their figures are only a rough guide.", "The shares of the highest filled and the lowest empty state are means over any states that are degenerate with them. Those within 0.3 eV can differ, since a flatter band nearby can outweigh that state.", "The rest of the states lies in shells that aren't named, such as most elements' outer s, or in no orbital, as between the atoms. Most metals' empty p shells aren't projected on, so their neighbours' counts and shares take in part of that weight.", "The d shells of Y and Np are wide enough to take in part of the neighbours' states, so their weight in the filled states can be too high.", "The remaining notes are on the crystal's structure and ground state.", "The ground state's moments on neptunium are the spins alone, without the orbital moments that spin–orbit coupling brings. The real moments on neptunium, and their order, may be quite different, or they may vanish.", "With spin–orbit coupling a gap in r²SCAN+U is usually too narrow, so it needn't be nearer the real one than the gap without.", "r²SCAN+U can choose the wrong magnetic order, or give one to a crystal that really has none.", "With a U, an order of the f orbitals can distort a crystal far more than it really does."], "caution": "The crystal's structure or ground state is in some doubt; see the notes after the results.", "structure": {"cell": {"a": 3.87, "b": 6.711, "c": 9.018, "alpha": 90.31, "beta": 90.72, "gamma": 91.06}, "sites": [["Y", "1a", 0, 0, 0], ["Y", "1e", 0.5, 0.5, 0], ["Np", "2i", 0.0043, 0.3313, 0.6684], ["Np", "2i", 0.4952, 0.8354, 0.6711], ["O", "2i", 0.0148, 0.0009, 0.7414], ["O", "2i", 0.0147, 0.6611, 0.1011], ["O", "2i", 0.0216, 0.3334, 0.4282], ["O", "2i", 0.478, 0.498, 0.7335], ["O", "2i", 0.4804, 0.8328, 0.4103], ["O", "2i", 0.4911, 0.1737, 0.0857]], "relaxed_in": "r²SCAN+U (U = 1 eV on Np)", "starting_structure": "a calculated one from the Alexandria database"}, "values": {"filled_shells": {"Y 4d": {"electrons_per_atom": 1.1, "centre_eV": -3.63, "lower_mark_eV": -4.9, "upper_mark_eV": -2.1}, "Np 6d": {"electrons_per_atom": 1.4, "centre_eV": -4.48, "lower_mark_eV": -5.5, "upper_mark_eV": -2.6}, "Np 5f": {"electrons_per_atom": 3.6, "centre_eV": -1.53, "lower_mark_eV": -3.8, "upper_mark_eV": -0.2}, "O 2p": {"electrons_per_atom": 4.7, "centre_eV": -3.29, "lower_mark_eV": -5.1, "upper_mark_eV": -1.8}}, "shares_within_0.3_eV_of_the_valence_band_top_percent": {"Np 5f": 81, "O 2p": 16, "Np 6d": 1, "the rest": 1}, "shares_within_0.3_eV_of_the_conduction_band_bottom_percent": {"Np 5f": 83, "O 2p": 13, "Np 6d": 1, "Y 4d": 1, "the rest": 2}, "shares_of_the_highest_filled_state_percent": {"Np 5f": 73, "O 2p": 25, "Np 6d": 1, "the rest": 2}, "shares_of_the_lowest_empty_state_percent": {"Np 5f": 83, "O 2p": 12, "Np 6d": 2, "Y 4d": 1, "the rest": 2}, "other_spins_edge_below_the_valence_band_top_eV": 1.44, "other_spins_edge_above_the_conduction_band_bottom_eV": 0.93, "top_and_bottom_have_opposite_spins": false}, "ground_state": {"method": "r²SCAN+U", "program": "dft", "energy_above_hull_meV_per_atom": 19, "magnetic_order": "ferromagnetic"}, "notes_on_the_results": {"notes": ["The remaining notes are on the crystal's structure and ground state.", "The crystal's relaxation began in space group P-3m1 with 9 atoms in the primitive cell, and didn't keep that symmetry.", "The electrons with a U may settle in several states, and this is the lowest that a search found in this cell."]}, "run_times": {"this_property": ["r²SCAN+U single point with density of states (36 atoms, 96 k-points, 420-point k-mesh for the density of states, spin-polarised): 12 min on 16 vCPUs (Intel Xeon)."]}}